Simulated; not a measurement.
{"material": "amorphous Zr₇₆Fe₂₄", "nominal_atomic_percent": {"Fe": 24.0, "Zr": 76.0}, "how_its_cells_were_made": "The learned potential PET-OMat-S 1.0 cooled 6 melts of about 100 atoms (starting temperature 1700 to 1900 K) at 13 to 15 K/ps, with its pressure corrected to DFT's, to 45% of their starting temperature, and then to 300 K in a few ps. VASP, in r²SCAN at one k-point, with collinear spin from a ferromagnetic start, then relaxed each glass's atoms and volume at 0 K. So fast a quench leaves more disorder than a real glass has, and the composition may really crystallise or unmix.", "cell": "Number 5 of 6. One cell's values scatter about the glass's.", "atoms_in_the_cell": {"Fe": 24, "Zr": 76}, "structure": {"method": "A learned potential's quench, relaxed in r²SCAN by VASP.", "cubic_cell_side_angstrom": 12.668, "positions_angstrom": {"Fe": [[8.13, 9.13, 7.86], [12.14, 0.55, 4.63], [12.24, 5.8, 9.78], [11.66, 10.75, 11.91], [10.05, 9.05, 6.44], [10.37, 1.65, 10.44], [2.11, 3.26, 12.42], [9.0, 5.26, 1.5], [3.47, 2.8, 1.61], [7.73, 9.15, 1.92], [2.39, 11.69, 9.61], [12.66, 6.09, 4.74], [1.13, 3.44, 7.98], [6.59, 0.23, 11.33], [4.24, 9.87, 0.22], [3.42, 9.69, 4.33], [11.51, 0.67, 12.53], [5.51, 7.53, 5.19], [0.97, 12.48, 7.42], [5.56, 9.32, 11.11], [7.11, 5.18, 8.35], [8.75, 11.04, 6.51], [4.69, 1.5, 6.44], [10.32, 11.47, 4.2]], "Zr": [[7.09, 10.87, 9.51], [7.69, 1.22, 0.98], [10.23, 10.29, 9.01], [12.51, 11.68, 1.84], [6.22, 3.87, 1.86], [1.81, 1.66, 5.97], [1.0, 10.08, 8.41], [1.22, 10.97, 4.91], [9.3, 4.01, 6.35], [7.72, 6.93, 6.51], [3.18, 7.91, 1.24], [10.4, 0.98, 2.47], [12.1, 8.36, 10.55], [2.64, 10.82, 2.04], [9.43, 1.06, 5.4], [2.04, 5.13, 5.89], [5.82, 9.64, 6.27], [11.67, 1.9, 7.63], [7.49, 11.86, 3.35], [11.43, 9.08, 3.82], [4.25, 6.29, 3.66], [12.59, 2.98, 1.16], [1.42, 7.86, 3.55], [6.82, 10.85, 0.29], [3.69, 7.38, 11.02], [4.09, 5.17, 0.38], [1.72, 1.15, 2.86], [9.0, 9.0, 11.44], [4.17, 9.5, 9.01], [9.09, 3.62, 3.17], [9.8, 3.11, 0.05], [1.82, 9.99, 11.6], [6.69, 1.81, 3.93], [10.17, 6.4, 4.79], [12.47, 3.17, 10.63], [12.36, 7.98, 6.68], [9.31, 12.2, 11.48], [2.28, 1.51, 9.37], [5.48, 9.42, 2.92], [9.47, 4.03, 9.45], [8.94, 0.55, 8.46], [12.49, 8.68, 0.91], [6.89, 7.5, 9.71], [7.73, 5.23, 11.92], [1.06, 5.98, 12.34], [3.42, 11.7, 7.13], [11.39, 11.59, 6.65], [12.33, 12.49, 9.99], [1.69, 0.6, 12.39], [11.67, 5.73, 2.23], [4.86, 0.39, 1.59], [4.27, 11.83, 11.28], [4.77, 6.42, 7.56], [2.47, 4.53, 10.07], [4.03, 3.5, 7.6], [4.57, 2.23, 11.81], [1.71, 6.92, 8.67], [11.88, 4.98, 7.34], [9.56, 7.64, 1.42], [5.45, 4.64, 10.13], [8.38, 9.23, 4.41], [6.27, 7.62, 0.33], [1.83, 4.74, 2.72], [5.29, 0.86, 8.97], [6.62, 12.48, 6.34], [12.12, 3.4, 4.56], [7.29, 6.56, 3.19], [9.92, 7.06, 8.72], [6.28, 4.58, 5.24], [4.25, 12.29, 4.36], [7.52, 2.28, 10.66], [2.91, 8.34, 6.22], [3.93, 2.92, 4.27], [10.75, 5.86, 11.73], [7.02, 2.72, 7.35], [9.76, 10.72, 1.53]]}}, "density": {"method": "The volume that VASP's r²SCAN gave after the learned potential's quench.", "known_error": "Against 31 measured amorphous metals it was 3% high on average, and its root-mean-square error in a change was 9%.", "g_per_cm3": 6.76}}